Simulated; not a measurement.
{"formula": "C3H4Cl2CuN2S", "space_group": "P2_1/c", "property": "refractive index and optical absorption", "method": {"name": "r²SCAN+rVV10 by independent particles, moved to HSE06's gap, without excitons, local fields, phonons or spin–orbit coupling", "program": "dft", "known_error": "We have no test on magnets, and in our tests on 54 other crystals with direct gaps over 1.2 eV, it missed the refractive index measured below the gap by 3% on average."}, "notes": ["The onsets share the error of HSE06's gap. In our tests on 44 magnetic insulators of 3d metals, HSE06 missed the measured gap, mostly an edge of absorption, by 0.7 eV on average, and was usually too wide.", "Coordinates of k are in the reciprocal axes of the conventional cell.", "The remaining notes are on the crystal's structure and ground state.", "r²SCAN binds monovalent Cu in halides too weakly against divalent Cu and the metal, by 0.3 to 0.5 eV for each Cu atom in our tests against measurement. So it makes the real CuCl, CuBr and CuI unstable, and halides with less Cu too stable.", "Without a U, the gap in r²SCAN+rVV10 of a compound with moments on an open d shell can be several times too narrow.", "r²SCAN+rVV10 can choose the wrong magnetic order, or give one to a crystal that really has none."], "caution": "Some of these results are doubtful; see the notes after them.", "values": {"refractive_index_at_long_wavelengths": 1.86, "electronic_permittivity": 3.44, "refractive_index_at_589_nm": 1.9, "refractive_index_at_589_nm_by_polarisation": {"along a": 1.77, "perpendicular to the ab plane": 1.96, "along b": 1.96}, "birefringence_at_long_wavelengths": 0.173, "birefringence_at_589_nm": 0.184, "abbe_number": 26, "onset_of_direct_absorption_at_1_per_μm_eV": 3.42, "onset_above_band_gap_eV": 0.07, "onset_of_direct_absorption_at_10_per_μm_eV": 4.64, "direct_absorption_at_589_nm_per_μm": 0, "efficiency_of_an_ideal_solar_cell_0.5_μm_thick_by_direct_absorption_percent": 1.3}, "structure": {"cell": {"a": 7.845, "b": 11.911, "c": 7.061, "beta": 100.09}, "sites": [["Cu", "4e", 0.2284, 0.2361, 0.1887], ["C", "4e", 0.203, 0.5521, 0.7496], ["C", "4e", 0.2382, 0.5065, 0.5667], ["C", "4e", 0.293, 0.0238, 0.7507], ["N", "4e", 0.2289, 0.1001, 0.0164], ["N", "4e", 0.256, 0.1163, 0.8329], ["H", "4e", 0.1215, 0.6266, 0.7219], ["H", "4e", 0.139, 0.0106, 0.325], ["H", "4e", 0.3233, 0.5791, 0.841], ["H", "4e", 0.3215, 0.023, 0.6067], ["S", "4e", 0.2923, 0.5921, 0.3906], ["Cl", "4e", 0.0188, 0.1914, 0.4568], ["Cl", "4e", 0.458, 0.1728, 0.4047]], "relaxed_in": "r²SCAN+rVV10", "starting_structure": "a measured one from the Crystallography Open Database"}, "ground_state": {"method": "r²SCAN+rVV10", "program": "dft", "energy_above_hull_meV_per_atom": 258, "magnetic_order": "antiferromagnetic"}, "notes_on_the_results": {"notes": ["Every transition is moved up by 1.89 eV, which makes the least direct gap 3.40 eV, as in HSE06. The band gap in HSE06 is 3.35 eV, and without phonons nothing is absorbed between the two.", "The transition across r²SCAN+rVV10's least direct gap, at the zone-boundary point k = (0.5, 0, −0.5), is forbidden or nearly so: its Kane energy 2|p|²/m is under 0.01 eV. No transition at that point up to 3.0 eV higher has a mean Kane energy of 1 eV.", "The polarisations' onsets lie close together: their spread, from where one reaches 1 per μm to where all do, is 0.01 eV.", "Up to 10 eV, the mean ε₂, smoothed by 0.1 eV, has 6 peaks, of which the lowest in energy and the most prominent are 0.41 at 3.5 eV, 1.9 at 4.9 eV, 3.9 at 6.9 eV and 3.3 at 7.8 eV.", "The shift exceeds the gap that it corrects, so the strength of the absorption near the edge is uncertain. Where that absorption is strong, the index is uncertain too, even at long wavelengths. In a magnet one shift for all transitions is crude, and those within an ion's own shell, which colour many such crystals, are missing. Local fields would lower the index and the absorption most for light polarised perpendicular to its chains."]}, "run_times": {"this_property": ["HSE06 single point with band energies (52 atoms, 12 k-points, bands at 8 k-points, spin-polarised): 1.9 min on 32 vCPUs (AMD EPYC).", "r²SCAN+rVV10 single point with independent-particle optics (52 atoms, 60 k-points, 30-point k-mesh for the optics, 274 bands, k·p interpolation between the k-points, spin-polarised): 3.2 min on 16 vCPUs (AMD EPYC).", "r²SCAN+rVV10 single point with independent-particle optics (52 atoms, 60 k-points, 1 k-point for the optics, 71 empty bands, spin-polarised): 3.4 min on 16 vCPUs (AMD EPYC).", "Together these used 2.7 vCPU-hours."]}}